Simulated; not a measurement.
{"step": "C2H2* → CHC* + H*", "face": "Mo₅Si₃(110)", "about": "Part of a network of reactions for the thermal atomic layer deposition of Mo5Si3 on itself. The slab was cut from the crystal at rev-vdW-DF2's lattice (a = 9.661, c = 4.905 Å), and is 6.8 Å thick, with its lowest 39% of atoms held and Si outermost. In rev-vdW-DF2 it had the lowest surface energy of 18 endings of 3 low-index faces that aren't polar, each in its smallest cell, at chemical potentials midway between those of the film's equilibria with its two neighbouring solids. In rev-vdW-DF2's tests of this slab with Cl, CO and an adatom, a finer k-mesh than the energies' moved an energy of adsorption by up to 0.01 eV (0.7%), a wider cell (where the site was the same) by 0.010 eV (0.5%), and more held layers by 0.11 eV (5.8%), where the percentages are of those energies' mean size.", "method": "Plane-wave PAW DFT in our DFT code. rev-vdW-DF2 made the structures and vibrations, from starts that learned potentials proposed, and r²SCAN+rVV10, optB88-vdW and RPBE are single points on those structures. optB88-vdW is close kin to rev-vdW-DF2, so their agreement shows little, and RPBE has no dispersion, so it binds large fragments too weakly. A star marks what is adsorbed. Each fragment is alone in its cell on a clean face, where a film that grows is crowded and rough. Energies are electronic, with no zero-point energy unless they say so. The slab is Mo30Si24, with its lowest 21 atoms held, in a cell of 1.01 nm² by 22.5 Å, with a dipole correction. Its k-mesh is 2×2 shifted for structures and 3×3 for energies, which are extrapolated from a Gaussian smearing of 0.2 eV. Each energy had a search for lower electronic states. rev-vdW-DF2's also tested for a magnet, and the other methods have spin only where it found one. Wavenumbers are with the slab held still, so by the reduced mass the stretch of a bond to one of its atoms is too low, by up to about half where that atom is much the lighter. Reactants and products are each at their lowest found, and apart, from runs that aren't among those timed here. Free molecules and solids were relaxed in rev-vdW-DF2 too, in cells and meshes of their own, and each method has one cutoff for them and the slab. Atoms count as bonded within 1.22 times the sum of their covalent radii plus 0.1 Å, and hollows of different stacking aren't told apart.", "search": "The learned potential PET-MAD began 18 scans and 40 guesses with the bonds half made, and refined the lowest, which it also tried at 24 other places. Another learned potential climbed from 32 copies of the lowest tops. DFT tried 3 of the lowest paths, and a lower one may exist. Moves between sites and conformers are taken to be faster than the step. One calculator jumped between all these structures, which is the likely cause of any warning on its trajectory's energy.", "known_errors": ["Against 15 barriers of small molecules on Ru, Rh, Ir and NiAl, derived from measurements (three are those of functionals that match molecular beams, one of them RPBE), the mean absolute error was 0.41 eV (46% of the mean size) in rev-vdW-DF2, 0.50 (55%) in r²SCAN+rVV10, 0.35 (39%) in optB88-vdW and 0.16 (18%) in RPBE. On average rev-vdW-DF2 put the 7 from the gas 0.56 eV (77%) too low, the 5 splittings on the surface 0.29 eV (31%) too low and the 3 recombinations 0.28 eV (22%) too high. In rev-vdW-DF2, 29 differences between them of over 0.2 eV (0.87 on average) were 58% off, and 86% had the right sign. So rev-vdW-DF2 missed our pass mark (0.2 eV and 25%, with differences under 50% off and 85% right in sign). RPBE met it. Trends between faces are barely tested. No measured case had a halogen, a precursor or a large ligand, or was on Mo or a silicide.", "A random 162 steps were searched again on PET-MAD alone, about three times as hard and from another seed. In rev-vdW-DF2 its top was over 0.1 eV lower (about 14% of a typical barrier) in 24, and that much higher in 11. Only 10 of the lower ones were converged saddles that lead to the products, and those were at most 0.5 eV lower.", "As a test of the program alone, VASP made r²SCAN+rVV10 single points on the same structures for 1099 steps of smaller fragments without spin. Its barriers differed from our DFT code's by a mean 0.004 eV (0.6% of their mean size), and by at most 0.03."], "outcome": "The top is a saddle that was converged on DFT's forces, with a negative curvature along its mode. DFT relaxations from its two sides gave the structures before and after it. Those could stop at 0.05 eV/Å, so either may be a shelf and no true minimum.", "top_above_the_reactants_eV": {"rev-vdW-DF2": 1.62, "r²SCAN+rVV10": 1.74, "optB88-vdW": 1.71, "RPBE": 1.71, "range": "0.12 eV, 7% of their mean size (0.12 eV without RPBE)"}, "top_above_the_free_molecule_eV": {"rev-vdW-DF2": -1.1, "r²SCAN+rVV10": -1.2, "optB88-vdW": -0.94, "RPBE": -0.36, "range": "0.84 eV, 93% of their mean size (0.26 eV without RPBE)", "signs": "agree"}, "reaction_energy_eV": {"rev-vdW-DF2": 0.45, "r²SCAN+rVV10": 0.51, "optB88-vdW": 0.48, "RPBE": 0.55, "range": "0.10 eV, 20% of their mean size (0.06 eV without RPBE)", "signs": "agree"}, "rates": {"about": "By transition-state theory, at kT/h over the highest in free energy of the top and the two sides, with no tunnelling, diffusion or count of equivalent paths. Where two fragments meet, a constant is per site, and is to be multiplied by both coverages. The adsorbate's atoms vibrate harmonically on a rigid slab, with imaginary modes and those under 50 cm⁻¹ raised to that, which understates the entropy of what is loosely bound.", "°C": [200, 300, 400], "forward": {"rev-vdW-DF2_zero_point_change_to_the_top_eV": -0.2, "rev-vdW-DF2_prefactor_over_the_top_at_300_°C_per_s": "1.4e+13", "log10_rate_constant_per_s": {"rev-vdW-DF2": [-2.2, 0.6, 2.5], "r²SCAN+rVV10": [-3.4, -0.4, 1.7], "optB88-vdW": [-3.1, -0.2, 1.9], "RPBE": [-3.1, -0.2, 1.9], "range": [1.2, 1.0, 0.8], "range_without_RPBE": [1.2, 1.0, 0.8]}}, "backward": {"rev-vdW-DF2_zero_point_change_to_the_top_eV": -0.04, "rev-vdW-DF2_prefactor_over_the_top_at_300_°C_per_s": "4.1e+12", "log10_rate_constant_per_s": {"rev-vdW-DF2": [0.5, 2.6, 4.2], "r²SCAN+rVV10": [-0.1, 2.2, 3.7], "optB88-vdW": [-0.1, 2.1, 3.7], "RPBE": [0.7, 2.8, 4.3], "range": [0.8, 0.7, 0.6], "range_without_RPBE": [0.6, 0.5, 0.5]}}, "from_the_gas": {"about": "Of an ideal gas that is trapped at every collision, and then either leaves or takes this step, on 15 sites a nm².", "collisions_per_site_and_s_at_10_Pa": [16000.0, 14000.0, 13000.0], "log10_chance_per_collision": {"rev-vdW-DF2": [0.0, 0.0, 0.0], "r²SCAN+rVV10": [0.0, 0.0, 0.0], "optB88-vdW": [0.0, 0.0, 0.0], "RPBE": [-0.1, -0.3, -0.6], "range": [0.1, 0.3, 0.6], "range_without_RPBE": [0.0, 0.0, 0.0]}}}, "in_rev-vdW-DF2": {"apart": {"C2H2*": "C to 1 Mo and 1 Si (×2)", "CHC*": "C to 2 Mo and 1 Si; C to 2 Mo", "H*": "H to 2 Mo"}, "along_the_path": {"before": {"eV_against_the_top_on_the_structures_mesh": -1.44, "parting_C3–H4_Å": 1.1, "bonded": "C to 2 Mo; C to 1 Mo and 1 Si"}, "top": {"eV_against_the_top_on_the_structures_mesh": 0.0, "parting_C3–H4_Å": 1.54, "bonded": "C to 2 Mo; C to 2 Mo and 1 Si; H to 1 Mo and 1 Si"}, "after": {"eV_against_the_top_on_the_structures_mesh": -0.3, "parting_C3–H4_Å": 2.48, "bonded": "C to 2 Mo; C to 2 Mo and 1 Si; H to 1 Mo and 1 Si"}}, "at_the_top": {"bonds_to_the_slab_Å": {"C1–Mo(s)": [2.06, 2.45], "C3–Si(s)": [1.88], "C3–Mo(s)": [2.19, 2.4], "H4–Si(s)": [1.87], "H4–Mo(s)": [1.87]}, "own_bonds_Å": {"C1–H2": 1.09, "C1–C3": 1.37}, "bader_charge_e": -1.44, "bader_charges_e": {"C1": -0.38, "H2": 0.09, "C3": -1.01, "H4": -0.14}, "work_function_eV": {"clean": 4.92, "with_it": 4.71}, "d_band_centre_of_the_bonded_atoms_when_clean_eV": -0.32, "largest_move_of_a_slab_atom_Å": 0.16, "wavenumbers_cm-1": "994i 235 315 423 440 542 694 779 958 1297 1327 3081", "structure_Å": "C1 0.00 0.00 0.87; H2 0.29 -0.47 1.82; C3 -1.21 0.50 0.46; H4 -2.27 -0.61 0.50; Mo(s) 0.76 0.80 -0.87; Mo(s) -1.17 -1.22 -0.89; Si(s) -2.08 1.59 -0.80; Si(s) -3.51 -1.92 0.02"}}, "notes": ["No barrier was sought between the gas and its adsorbed state."], "run_times": ["a search for a fragment's poses with the learned potential PET-MAD (58 atoms): 144 s on 16 vCPUs (AMD EPYC).", "a search for a step's saddles with the learned potential PET-MAD (58 atoms): 634 s on 16 vCPUs (AMD EPYC).", "rev-vdW-DF2 search for a saddle and its ends in our DFT code, with the learned potential PET-MAD choosing the steps, 2 runs (58 atoms): 232 to 1,139 s each on 16 vCPUs (AMD EPYC, Intel Xeon).", "rev-vdW-DF2 relaxation of a slab in our DFT code (54 atoms): 20 s on 16 vCPUs (AMD EPYC).", "rev-vdW-DF2 single point on a slab in our DFT code, with a search for lower electronic states, 3 runs (54 to 58 atoms): 14 to 376 s each on 16 vCPUs (AMD EPYC, Intel Xeon).", "r²SCAN+rVV10 single point on a slab in our DFT code, with a search for lower electronic states, 2 runs (54 to 58 atoms): 81 to 105 s each on 16 vCPUs (AMD EPYC, Intel Xeon).", "optB88-vdW single point on a slab in our DFT code, with a search for lower electronic states, 2 runs (54 to 58 atoms): 19 to 49 s each on 16 vCPUs (AMD EPYC, Intel Xeon).", "RPBE single point on a slab in our DFT code, with a search for lower electronic states, 2 runs (54 to 58 atoms): 16 to 78 s each on 16 vCPUs (AMD EPYC, Intel Xeon).", "searches for saddles and their ends with a learned potential, and not DFT (58 atoms): 6 s on one shared H100.", "rev-vdW-DF2 force constants of an adsorbate by finite differences in our DFT code (58 atoms): 401 s on 16 vCPUs (Intel Xeon)."]}